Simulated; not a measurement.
{"formula": "LaPdAl6", "space_group": "P4/mmm", "property": "orbital make-up of the electronic states", "method": {"name": "r²SCAN, with Löwdin's projections of the states", "program": "our DFT code", "known_error": "In our tests on 61 crystals, our DFT code and VASP agreed within 0.05 eV on a centre and 1 point on a share nine times in ten, but another choice of orbitals often changes a share by 10 to 60% of itself, and typically moves a centre by 0.1 eV, or by 0.3 for an early metal's d and 0.7 for a metal's p."}, "notes": ["Our DFT code projects the states on free atoms' orbitals, made orthogonal by Löwdin's method, and our own script averages over energy, so counts and shares are approximate.", "A shell's centre is the mean energy of the middle 80% of its filled states, over all its element's atoms, and its marks are the means around their 10% and 90% points. Its count includes its share of the bonds, so a formally empty shell has one too.", "Energies are from the Fermi level, and states are counted down to −12 eV, or −17 for La 5d and Al 3p. A shell may have gaps between its marks, so its centre is a mean and needn't be a level. Weight in a distant band can pull a mark far out, and the centre too.", "Densities of states are of both spins, and are converged to about 5%, except beside narrow peaks and in dips. Those at the Fermi level are averaged over about 0.1 eV, so beside a steep edge they take in its tail.", "The rest of the states lies in shells that aren't named, such as most elements' outer s, or in no orbital, as between the atoms. Most metals' empty p shells aren't projected on, so their neighbours' counts and shares take in part of that weight.", "The d shell of La is wide enough to take in part of the neighbours' states, so its weight in the filled states and at the Fermi level can be too high.", "The f shell of La is empty in the free atom, so its count is mixed in from other states, and its weight in the filled states and at the Fermi level depends much on the projection."], "structure": {"cell": {"a": 4.326, "c": 8.338}, "sites": [["La", "1a", 0, 0, 0], ["Pd", "1b", 0, 0, 0.5], ["Al", "2h", 0.5, 0.5, 0.1505], ["Al", "4i", 0, 0.5, 0.3349]], "relaxed_in": "r²SCAN", "starting_structure": "a calculated one from the Alexandria database"}, "values": {"filled_shells": {"La 5d": {"electrons_per_atom": 2.2, "centre_eV": -2.48, "lower_mark_eV": -6.3, "upper_mark_eV": -0.6}, "La 4f": {"electrons_per_atom": 0.2, "centre_eV": -1.42, "lower_mark_eV": -4.2, "upper_mark_eV": -0.1}, "Pd 4d": {"electrons_per_atom": 9.3, "centre_eV": -4.53, "lower_mark_eV": -5.8, "upper_mark_eV": -2.9}, "Al 3p": {"electrons_per_atom": 2.1, "centre_eV": -3.34, "lower_mark_eV": -7.2, "upper_mark_eV": -0.9}}, "states_at_the_fermi_level_per_eV_per_atom": 0.24, "mean_states_per_eV_per_atom_in_ranges_from_the_fermi_level": {"−1.5 to 0 eV": 0.33, "−0.3 to 0 eV": 0.25, "0 to 0.3 eV": 0.22, "0 to 1.5 eV": 0.43}, "shares_at_the_fermi_level_percent": {"Al 3p": 56, "La 5d": 16, "La 4f": 7, "Pd 4d": 3, "the rest": 18}, "states_at_the_fermi_level_per_eV_per_atom_of_its_element": {"La 5d": 0.3, "La 4f": 0.13, "Pd 4d": 0.05, "Al 3p": 0.18}}, "ground_state": {"method": "r²SCAN", "program": "our DFT code", "energy_above_hull_meV_per_atom": 0, "magnetic_order": "none"}, "notes_on_the_results": {"notes": ["Within 1.5 eV of the Fermi level the density of states, per eV and atom and averaged over about 0.1 eV, is highest (0.77) at +1.10 eV. Within 1.5 eV of the Fermi level it is lowest (0.19) at +0.30 eV."]}, "run_times": {"this_property": ["Our DFT code, r²SCAN single point with density of states (8 atoms, 320 k-points, 1,800-point k-mesh for the density of states): 10 s on 16 vCPUs (AMD EPYC)."]}}